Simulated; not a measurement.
{"formula": "TiPt", "space_group": "Pmma", "property": "relaxed structure and ground state", "method": {"name": "PBE", "program": "VASP 6.6.1", "in_general": "The crystal is relaxed with density functional theory in VASP, a plane-wave PAW code, using PBE, a GGA functional, with spin. DFT starts from a learned potential's guess (PET-MAD or PET-OMat) where that lies near the starting structure, and from the starting structure too where the guess goes far. A few collinear magnetic orders are tried wherever a moment survives, and the relaxation keeps the starting symmetry unless such an order lowers it. All this is at 0 K, for perfectly ordered crystals, without zero-point energy, spin–orbit coupling, a Hubbard U or long-range dispersion forces. VASP gives the energies, forces and stresses, and our own optimiser moves the atoms and the cell, with the stress corrected for the finite cutoff."}, "values": {"volume_Å3_per_atom": 15.68, "density_g_per_cm3": 12.86, "formation_energy_eV_per_atom": -0.928, "band_gap_eV": 0.0, "magnetic_order": "none"}, "structure": {"cell": {"a": 4.633, "b": 2.775, "c": 4.88}, "sites": [["Ti", "2e", 0.25, 0, 0.198], ["Pt", "2f", 0.25, 0.5, 0.6884]], "relaxed_in": "PBE", "starting_structure": "a calculated one from the Materials Project", "before_relaxation": {"space_group": "Pmma", "cell": {"a": 4.6, "b": 2.768, "c": 4.85}, "sites": [["Ti", "2e", 0.25, 0, 0.1988], ["Pt", "2f", 0.25, 0.5, 0.6878]]}}, "notes_on_the_results": {"notes": ["Relaxed TiPt: space group Pmma, 4 atoms in the primitive cell, 15.68 Å³ per atom, 12.86 g/cm³", "Neighbours: Ti has 8 Pt (4 at 2.76, 2 at 2.77 and 2 at 2.85 Å) and 4 Ti (2 at 2.77 and 2 at 3.02 Å) [anticuboctahedron]. Pt has 8 Ti (4 at 2.76, 2 at 2.77 and 2 at 2.85 Å) and 4 Pt (2 at 2.77 and 2 at 2.96 Å) [anticuboctahedron].", "Formation energy: −0.928 eV per atom, from hcp Ti (space group P6_3/mmc) and fcc Pt (space group Fm-3m).", "Magnetism: no moments. No lower state came from starting with parallel or opposed spins. The first, coarse run had moments, which died in the relaxation.", "Band gap (PBE): none, so it is a metal. The density of states at the Fermi level, averaged over about 0.1 eV, is 1.01 per eV per atom."]}, "run_times": {"this_calculation": ["VASP, PBE single point, 9 runs (light settings): from 18 s (4 atoms, 360 k-points) to 2.0 min (8 atoms, 192 k-points, spin-polarised) on 16 vCPUs, summing to 6.8 min.", "The learned potential PET-OMat, finite-difference Hessian to precondition DFT's relaxation, 3 runs (4 atoms): 11 to 12 s each on 4 vCPUs (AMD EPYC), summing to 34 s.", "VASP, PBE relaxation, 3 runs (4 atoms): from 81 s (1,728 k-points, 2 steps) to 1.9 min (320 k-points, spin-polarised, 3 steps) on 16 vCPUs, summing to 5.0 min.", "VASP, PBE single point with band energies (4 atoms, 672 k-points, bands at 307 k-points): 84 s on 16 vCPUs (AMD EPYC).", "Together these used 3.6 vCPU-hours."]}}